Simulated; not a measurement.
{"formula": "VGa", "space_group": "P4/mmm", "property": "magnetocrystalline anisotropy and orbital moments", "method": {"name": "r²SCAN with spin–orbit coupling, in the projected form, by second variation, summed by tetrahedra", "program": "dft", "known_error": "On 20 ferromagnetic metals in our tests, given their measured structures and orders, it had the measured easy direction for 16 and the anisotropy constant within a factor of two for 10, but another order can reverse its sign. r²SCAN has no unique form for spins that can tilt. On 60 random magnets with small cells, in the DFT code but with smearing, older PAW data and coarser k-meshes, the spin–orbit part in its multicollinear form, which we trust less, differed from the projected form's by a median of 21%, and had the other sign for 6. In the projected form, second variation came within 10% of self-consistent runs for 56 of the 58 of those that had both."}, "notes": ["The anisotropy is for 0 K, and includes the dipolar energy. We haven't tested the orbital moments against measurements.", "The remaining notes are on the crystal's structure and ground state.", "r²SCAN can give a metal moments that are too large, or that the real one lacks, and can choose the wrong order.", "r²SCAN's large moments on V made several metals' volumes over 5% too large in our tests."], "caution": "The crystal's structure or ground state is in some doubt; see the notes after the results.", "values": {"anisotropy_constant_MJ_per_m3": 0.55, "anisotropy_energy_meV_per_magnetic_atom": 0.099, "easy_axis": "c", "direction_is_clear_of_the_k_point_error": true, "orbital_moments_μB": {"spins along c": {"V": -0.023}, "spins along a": {"V": -0.018}}}, "structure": {"cell": {"a": 2.726, "c": 3.866}, "sites": [["V", "1a", 0, 0, 0], ["Ga", "1d", 0.5, 0.5, 0.5]], "relaxed_in": "r²SCAN", "starting_structure": "a calculated one from the Alexandria database"}, "ground_state": {"method": "r²SCAN", "program": "dft", "energy_above_hull_meV_per_atom": 0, "magnetic_order": "antiferromagnetic"}, "notes_on_the_results": {"notes": ["In the calculated order, spins are opposed in all of the V–V pairs at 2.73 Å and in 1/3 at 3.86 Å. The real crystal's pattern can be another.", "Spin–orbit coupling is added to the collinear state by second variation. In r²SCAN the spin moments within atomic spheres are V ±1.76 μB.", "The easy axis is c. Spins at right angles to it, along a, cost 0.099 meV per magnetic atom more, so K = 0.55 MJ/m³, to within about 0.01 from the k-points and how they are summed.", "In meV per magnetic atom, the energy along a less that along c is made of +0.081 from spin–orbit coupling in second variation with smearing, +0.001 from removing the smearing and +0.017 from the dipolar fields between the atoms (without a sample's shape). Half the change in each element's spin–orbit energy is V +0.064, Ga +0.017. That splits what two elements cause together equally between them, and would add up to the first part if second order were exact.", "Orbital moments are means over a site's atoms, projected on orthogonalised (Löwdin) atomic orbitals, in second variation, and positive where parallel to the atom's spin.", "The dipolar part is summed over the spin density of the run without spin–orbit coupling. It leaves out each atom's field on itself, taking an atom to be all the points that lie nearest to it. With touching spheres as the atoms, it would be +0.019 meV per magnetic atom, in place of +0.017.", "In its projected form, r²SCAN sees the spin density only along the direction that is being tested, so a tilt of the spins away from that direction has no exchange field.", "The finest k-mesh has 6,912 points. The directions' energies are summed on it by tetrahedra, which have no smearing but converge more slowly with the k-mesh. The density, the spin and orbital moments and the elements' shares have a Gaussian smearing of 0.1 eV. The PAW data and the cutoff, of 429 eV, are the defaults of the DFT code.", "The remaining notes are on the crystal's structure and ground state.", "Learned potentials relaxed some other structures of this formula and put them higher, and DFT didn't calculate them, so one may still be lower."]}, "run_times": {"this_property": ["r²SCAN single point (4 atoms, 864 k-points, spin-polarised): 7 s on 4 vCPUs (Intel Xeon).", "NumPy and SciPy, dipolar sum over the spin density: 1 s on 4 vCPUs (Intel Xeon).", "r²SCAN single point with force-theorem magnetic anisotropy, continued from the converged state (4 atoms, 864 k-points, 6,912-point k-mesh for the non-self-consistent bands, spin-polarised): 76 s on 4 vCPUs (Intel Xeon).", "Together these used 5.6 vCPU-minutes."]}}